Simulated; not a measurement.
{"formula": "Rb3Ca2PaS6", "space_group": "C2/m", "property": "relaxed structure and formation energy", "method": {"name": "r²SCAN+rVV10", "program": "dft", "known_error": "On compounds of Pa to Cm in our tests, with or without rVV10, it missed over 50 measured formation enthalpies by 0.07 to 0.08 eV per atom and 147 volumes by 2.2% on average. Its competing phases and elements may have used any of our builds. Put on one zero, their energies agreed within 0.13 meV per atom in nine of ten, but about one magnetic run in fifty ended in another state."}, "notes": ["A learned potential took the relaxation's first steps, and DFT finished it. No distortion of lower symmetry was looked for, except any that an order of spins or orbitals brings, so the crystal may be unstable against one.", "The values with spin–orbit coupling rest on a further run, with no atom moved. All the others leave it out. With Pa to Cm we haven't tested the coupling's effect on the formation energy against measurement, and it can differ much between functionals and between programs.", "The hull is built from a list of measured and predicted phases of these elements, in the same method. Most of those were relaxed by a learned potential and then loosely by DFT, which in a few left the potential's cell as it was.", "In our tests the cohesive energies of Th to Cm missed by up to 1 eV per atom.", "A label such as Rb1 counts that element's sites, in the structure's order.", "The formation energy is relative to bcc Rb, fcc Ca, tetragonal Pa and orthorhombic S₈.", "Our list of phases has no other structure of this formula, so none was compared.", "Few compounds of Pa have been made, so a missing competing phase is likelier than usual.", "Protactinium has no stable isotope, so this crystal is radioactive.", "The gap in r²SCAN+rVV10 is typically 20 to 30% too narrow, by our tests.", "With spin–orbit coupling a gap in r²SCAN+rVV10 is usually too narrow, so it needn't be nearer the real one than the gap without."], "values": {"formation_energy_eV_per_atom": -2.0, "energy_above_hull_meV_per_atom": 0, "cohesive_energy_eV_per_atom": 4.69, "band_gap_eV": 2.45, "gap_is_direct": true, "least_direct_gap_eV": 2.45, "density_g_per_cm3": 3.81, "volume_Å3_per_atom": 27.63, "magnetic_order": "none", "formation_energy_with_spin_orbit_eV_per_atom": -2.007, "band_gap_with_spin_orbit_eV": 2.33, "least_direct_gap_with_spin_orbit_eV": 2.33, "dimensions_of_bonding": 3, "is_polar": false, "nearest_neighbours_Å": {"Pa–S": 2.67, "Ca–S": 2.85, "Rb–S": 3.27}, "neighbours": {"Rb1": "6 S (4 at 3.27 and 2 at 3.41 Å) [RbS₆ octahedron, angles 72 to 108°]", "Rb2": "6 S (2 at 3.27, 2 at 3.30 and 2 at 3.37 Å) [RbS₆ octahedron, angles 72 to 105°]", "Ca": "6 S (2 at 2.85 and 4 at 2.86 Å) [CaS₆ octahedron, angles 80 to 96°]", "Pa": "6 S at 2.67 Å [PaS₆ octahedron]", "S1": "1 Pa at 2.67 Å, 2 Ca at 2.86 Å and 3 Rb (2 at 3.30 and 1 at 3.41 Å)", "S2": "1 Pa at 2.67 Å, 2 Ca at 2.85 and 2.86 Å and 3 Rb (2 at 3.27 and 1 at 3.37 Å)"}, "lowest_mixture_of_other_formulas": [{"formula": "Rb3PaS4", "space_group": "P2/c", "share_of_atoms": 0.667, "formation_energy_eV_per_atom": -1.719, "structure_is_by_analogy": true}, {"formula": "CaS", "space_group": "Fm-3m", "share_of_atoms": 0.333, "formation_energy_eV_per_atom": -2.485, "structure_is_from": "the Materials Project"}], "energy_above_that_mixture_meV_per_atom": -26}, "structure": {"cell": {"a": 7.111, "b": 12.304, "c": 7.938, "beta": 107.28}, "sites": [["Rb", "2a", 0, 0, 0], ["Rb", "4g", 0, 0.3265, 0], ["Ca", "4h", 0, 0.166, 0.5], ["Pa", "2d", 0, 0.5, 0.5], ["S", "4i", 0.2533, 0, 0.6967], ["S", "8j", 0.2213, 0.3433, 0.694]], "relaxed_in": "r²SCAN+rVV10", "before_relaxation": {"source": "a calculated one from the Alexandria database", "space_group": "C2/m", "cell": {"a": 7.2, "b": 12.465, "c": 8.01, "beta": 107.41}, "sites": [["Rb", "2a", 0, 0, 0], ["Rb", "4g", 0, 0.3278, 0], ["Ca", "4h", 0, 0.1662, 0.5], ["Pa", "2d", 0, 0.5, 0.5], ["S", "4i", 0.2537, 0, 0.6934], ["S", "8j", 0.22, 0.3441, 0.6919]]}}, "notes_on_the_results": {"notes": ["Through its 6 S, Ca shares edges with 3 Ca and 3 Pa. Through its 6 S, Pa shares edges with 6 Ca. That count leaves out Rb.", "No moments survive from a start with parallel spins.", "The band gap is direct, at the zone-boundary point k = (0, 1, 0.5). Here k is in the reciprocal axes of the conventional cell."]}, "run_times": {"relaxation_and_ground_state": ["The learned potential PET-MAD, first guess at the structure, which DFT may not use (12 atoms): 11 s on 4 vCPUs (Intel Xeon).", "r²SCAN+rVV10 single point, 2 runs (12 atoms): 9 s (3×3×3 k-mesh) and 14 s (30 k-points, spin-polarised) on 4 vCPUs (AMD EPYC).", "r²SCAN+rVV10 single point (12 atoms, 135 k-points): 19 s on 16 vCPUs (Intel Xeon).", "r²SCAN+rVV10 relaxation (12 atoms, 30 k-points, 5 steps): 7 s on 16 vCPUs (AMD EPYC).", "r²SCAN+rVV10 single point with band energies, 2 runs (12 atoms, 30 k-points): 6 s (bands at 29 k-points) and 9 s (bands at 69 k-points) on 16 vCPUs (AMD EPYC).", "r²SCAN+rVV10+SOC single point with band energies, 2 runs (12 atoms, 3×3×3 k-mesh): 7 s (bands at 10 k-points) and 9 s (with a search for the band edges over many further k-points) on 16 vCPUs (AMD EPYC).", "Together these used 17 vCPU-minutes."]}}